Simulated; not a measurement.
{"formula": "MnPtTe4", "space_group": "C2/m", "property": "magnetic ground state among collinear orders", "method": {"name": "r²SCAN+rVV10", "program": "dft", "known_error": "On metals of V to Ni other than oxides and halides in our tests, it told rightly whether a magnet has a net moment or is an antiferromagnet in 82 of 96, made strong magnets' net moments 14% too large on average, and gave moments to 13 of 22 that have no magnetic order. Its competing phases and elements may have used any of our builds. Put on one zero, their energies agreed within 0.13 meV per atom in nine of ten, but about one magnetic run in fifty ended in another state."}, "notes": ["The moments are spins alone, and a site's is that within a sphere whose radius is about 0.4 of its atom's shortest bond.", "A label such as Te1 counts that element's sites, in the structure's order.", "The values with spin–orbit coupling rest on a further run, with no atom moved and the spins started along c. All the others leave it out.", "Plain r²SCAN's moments in the antiferromagnetic metals that we tested were about right where the measured ones are large, but 1 to 2 μB too high where those are about 2 μB or less. Plain r²SCAN also gives moments, small or large, to many metals that have no magnetic order."], "caution": "Some of these results are doubtful; see the notes after them.", "structure": {"cell": {"a": 12.946, "b": 3.988, "c": 6.974, "beta": 120.98}, "sites": [["Mn", "2a", 0, 0, 0], ["Pt", "2d", 0, 0.5, 0.5], ["Te", "4i", 0.1261, 0, 0.7844], ["Te", "4i", 0.369, 0, 0.7044]], "relaxed_in": "r²SCAN+rVV10", "starting_structure": "a calculated one from the Alexandria database"}, "values": {"magnetic_order": "antiferromagnetic", "kind_of_order_is_decided_in_this_method": true, "net_moment_μB_per_formula_unit": 0.0, "site_moments_μB": {"Mn": [3.76, -3.76], "Te1": [0.08, -0.08], "Te2": [0.15, -0.15]}, "with_spin_orbit": {"sizes_of_spin_moments_μB": {"Mn": 3.77}}, "without_it_on_the_same_k_points": {"sizes_of_spin_moments_μB": {"Mn": 3.76}}, "list_of_orders": [{"order": "the ground state's order (spins opposed in none of the Mn–Mn pairs at 4.00 Å, all at 6.85 Å, none at 6.91 Å and all at 6.95 Å)", "energy_meV_per_magnetic_atom": -16.1}, {"order": "parallel spins", "energy_meV_per_magnetic_atom": 0}, {"order": "spins opposed in none of the Mn–Mn pairs at 4.00 Å, none at 6.85 Å, all at 6.91 Å and all at 6.95 Å", "energy_meV_per_magnetic_atom": 30}, {"order": "spins opposed in none of the Mn–Mn pairs at 4.00 Å, all at 6.85 Å, all at 6.91 Å and none at 6.95 Å", "energy_meV_per_magnetic_atom": 44}, {"order": "spins opposed in all of the Mn–Mn pairs at 4.00 Å, half at 6.85 Å, half at 6.91 Å and none at 6.95 Å", "energy_meV_per_magnetic_atom": 48}]}, "ground_state": {"method": "r²SCAN+rVV10", "program": "dft", "energy_above_hull_meV_per_atom": 25}, "notes_on_the_results": {"notes": ["By their coarse meshes of k-points, the list's energies can be several meV off.", "Spins are parallel out to 3.99 Å, and opposed in all of the Mn–Mn pairs at 6.77 Å and in none at 6.93 Å.", "This is the lowest state found from six collinear starts. The list's distances and energies, per Mn, are from rougher runs with fewer k-points, on the structure relaxed from parallel spins. With the two compared states relaxed and with the full k-points, this state lies 16.7 meV per Mn below parallel spins. The list leaves out further states, from +55 up."]}}